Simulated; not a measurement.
{"formula": "LaCo5", "space_group": "Imma", "property": "magnetic ground state among collinear orders", "method": {"name": "r²SCAN", "program": "dft", "known_error": "On metals of V to Ni other than oxides and halides in our tests, it told rightly whether a magnet has a net moment or is an antiferromagnet in 82 of 96, made strong magnets' net moments 14% too large on average, and gave moments to 13 of 22 that have no magnetic order. Its competing phases and elements may have used any of our builds. Put on one zero, their energies agreed within 0.13 meV per atom in nine of ten, but about one magnetic run in fifty ended in another state."}, "notes": ["The moments are spins alone, and a site's is that within a sphere whose radius is about 0.4 of its atom's shortest bond.", "A label such as Co1 counts that element's sites, in the structure's order.", "Moments that are too large can reverse the polarisation's sign, as they do in iron.", "r²SCAN puts the magnetic metals Cr, Fe and Co too low in energy beside many of their compounds, so one that has been made can seem unstable, most of all where that element is among its competing phases.", "In our tests r²SCAN made most magnetic metals' net moments too large, a few by over half. A weak moment can be several times too large, and even a large one may not be real."], "caution": "Some of these results are doubtful; see the notes after them.", "structure": {"cell": {"a": 7.782, "b": 8.913, "c": 5.07}, "sites": [["La", "4e", 0, 0.25, 0.7221], ["Co", "4c", 0.25, 0.25, 0.25], ["Co", "8f", 0.2561, 0, 0], ["Co", "8h", 0, 0.0885, 0.2051]], "relaxed_in": "r²SCAN", "starting_structure": "a calculated one from the Materials Project"}, "values": {"magnetic_order": "ferromagnetic", "kind_of_order_is_decided_in_this_method": true, "net_moment_μB_per_formula_unit": 7.7, "magnetisation_T": 1.02, "site_moments_μB": {"La": -0.25, "Co1": 1.82, "Co3": 1.79, "Co2": 1.84}, "spin_polarisation_at_fermi_level_percent": -64, "list_of_orders": [{"order": "parallel spins", "energy_meV_per_magnetic_atom": 0}, {"order": "spins opposed in 1/4 of the Co2–Co3 pairs at 2.38 Å, none of the Co1–Co3 pairs at 2.43 Å and half of the Co3–Co3 pairs at 2.61 Å", "energy_meV_per_magnetic_atom": 97}, {"order": "spins opposed in none of the Co2–Co3 pairs at 2.38 Å, all of the Co1–Co3 pairs at 2.43 Å and none of the Co3–Co3 pairs at 2.61 Å", "energy_meV_per_magnetic_atom": 156}, {"order": "spins opposed in all of the Co2–Co3 pairs at 2.38 Å, none of the Co1–Co3 pairs at 2.43 Å and none of the Co3–Co3 pairs at 2.61 Å", "energy_meV_per_magnetic_atom": 218}]}, "measured": ["The measured net moment is 8.46 μB per formula unit, at 4.2 K, by magnetisation measurements, for the crystal whose published structure has space group P6/mmm (quoted by Moze et al., Physical Review B, 1996).", "A measured moment includes the orbital part, which a calculation without spin–orbit coupling leaves out.", "Measured on LaCo5 (CaCu5 type, P6/mmm): saturation magnetisation 0.909 T.", "Measured on LaCo5 (CaCu5 type, P6/mmm): saturation moment per atom 1.18 μB.", "Measured on LaCo5 (CaCu5 type, P6/mmm): saturation moment per atom 1.18 μB (4.2 K).", "Measured on LaCo5 (phase not stated): saturation moment per atom 1.18 μB (4.2 K)."], "ground_state": {"method": "r²SCAN", "program": "dft", "energy_above_hull_meV_per_atom": 65}, "notes_on_the_results": {"notes": ["By their coarse meshes of k-points, the list's energies can be several meV off.", "The polarisation is averaged over about 0.1 eV, and is negative since it favours the minority spin.", "The crystal's relaxation began in space group Imm2 with 12 atoms in the primitive cell, and ended within 0.03 Å of the higher symmetry of space group Imma.", "This is the lowest state found from 18 collinear starts. The list's distances and energies, per Co, are from rougher runs with fewer k-points, on the structure relaxed from parallel spins. With the two compared states relaxed and with the full k-points, the best other state lies 39 meV per Co higher. The list leaves out further states, from +179 up.", "The best other state, which lay at +97 meV per Co in the rougher runs, has relaxed into a structure that differs from the ground state's by a strain of up to 6.8% and shifts of up to 0.43 Å. A start with parallel spins that is relaxed from there reaches no clearly lower form."]}}